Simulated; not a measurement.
{"formula": "La2FePt3Si4", "space_group": "P-4m2", "property": "altermagnetism and spin splitting", "method": {"name": "r²SCAN", "program": "dft", "known_error": "Its classing of a given order agreed with a second analysis for all 137 antiferromagnets in our tests, so it is as sure as the calculated order and structure."}, "notes": ["In the calculated order, spins are opposed in all of the Fe–Fe pairs at 4.26 Å and in none at 6.02 Å. The real crystal's pattern can be another.", "The values leave out spin–orbit coupling.", "The remaining notes are on the crystal's structure and ground state.", "r²SCAN puts the magnetic metals Cr, Fe and Co too low in energy beside many of their compounds, so one that has been made can seem unstable, most of all where that element is among its competing phases.", "r²SCAN can give a metal moments that are too large, or that the real one lacks, and can choose the wrong order."], "structure": {"cell": {"a": 4.256, "c": 9.971}, "sites": [["La", "2g", 0, 0.5, 0.2523], ["Fe", "1a", 0, 0, 0], ["Pt", "1b", 0.5, 0.5, 0], ["Pt", "2g", 0, 0.5, 0.6208], ["Si", "1c", 0.5, 0.5, 0.5], ["Si", "1d", 0, 0, 0.5], ["Si", "2g", 0, 0.5, 0.8734]], "relaxed_in": "r²SCAN", "starting_structure": "a calculated one from the Alexandria database"}, "values": {"is_altermagnet": false, "largest_spin_moment_within_a_sphere_μB": 2.67}, "ground_state": {"method": "r²SCAN", "program": "dft", "energy_above_hull_meV_per_atom": 7, "magnetic_order": "antiferromagnetic"}, "notes_on_the_results": {"notes": ["It isn't an altermagnet, since a translation takes one spin's atoms to the other's, which makes the two spins' bands the same at every k-point. None of the orders that were searched is one."]}}